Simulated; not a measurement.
{"formula": "SrSc2S4", "space_group": "Pnma", "property": "point defect", "of": {"defect": "interstitial S"}, "method": {"name": "HSE06 supercell at one k-point, with the atoms held where r²SCAN left them after a search in PBEsol, and corrected for its size", "program": "VASP 6.6.1, with our DFT code for the band gap and the permittivities, and pydefect 0.10.1 for the correction", "known_error": "This sort of defect wasn't checked systematically, but donors' levels deeper than 0.1 eV were 0.3 eV from measured ones on average, and anion vacancies' 0.5 eV."}, "notes": ["Charges from 0 to −2 were calculated, in a supercell of 84 atoms whose images lie 11.4 Å apart. There, at one mean-value k-point, away from Γ, VASP relaxed nine defect structures with PBEsol, and then, with r²SCAN, the best at each charge that the defect held. A relaxation stops, often at its first step in the second functional, once it is predicted to gain under 4 meV more in the first or 8 meV in the second, and that gain is counted. One that runs out of steps may have up to 50 meV left. The size correction (after Kumagai and Oba) uses a static permittivity of 15.1 to 18.8 by axis.", "Only its likeliest places were calculated, so a lower one may have been missed. Only the nearest neighbours are listed, so longer bonds may be left out.", "The remaining notes are on the crystal's structure and ground state.", "The gap in r²SCAN is typically 20 to 30% too narrow, by our tests."], "caution": "Some of these results are doubtful; see the notes after them.", "structure": {"cell": {"a": 11.692, "b": 3.793, "c": 13.707}, "sites": [["Sr", "4c", 0.2392, 0.25, 0.1661], ["Sc", "4c", 0.0598, 0.25, 0.3903], ["Sc", "4c", 0.0811, 0.25, 0.9014], ["S", "4c", 0.0863, 0.25, 0.5747], ["S", "4c", 0.2964, 0.25, 0.8398], ["S", "4c", 0.3777, 0.25, 0.5269], ["S", "4c", 0.4721, 0.25, 0.2844]], "relaxed_in": "r²SCAN", "starting_structure": "a measured one from the Crystallography Open Database"}, "values": {"host_band_gap_eV": 2.33, "stable_charges": [0, -2], "further_charges_may_be_stable": true, "transition_levels": [{"charges": "0/-2", "above_valence_band_eV": 2.12, "below_conduction_band_eV": 0.21}]}, "ground_state": {"method": "r²SCAN", "program": "our DFT code", "energy_above_hull_meV_per_atom": 0, "magnetic_order": "none"}, "notes_on_the_results": {"notes": ["VASP then ran HSE06 on four of the defect's structures and on the perfect cell, with the atoms held. Those are the states that were stable in r²SCAN or might become so, and the hybrid hasn't tested any other charge. The valence-band top is the perfect cell's highest level, moved by r²SCAN's step from its k-point to the true top, and the gap of 2.3 eV is HSE06's by our DFT code.", "As the Fermi level rises through the gap, the defect's charge goes from 0 to −2. (0/−2) lies 2.12 eV above the valence-band top and 0.21 eV below the conduction-band bottom. It takes more than one electron at once (negative U), and there the charge −1 lies 0.29 eV higher. No positive state was found to be stable in the gap.", "Counting from the valence-band top, the study from r²SCAN's energies, in the same gap, has (0/−2) at 2.06 eV.", "At a charge of −2, it has 3 Sc at 2.60 to 2.69 Å, 3 S at 2.80 to 2.90 Å and 2 Sr at 2.82 Å, and one S atom has moved 1.3 Å away from it. At a charge of 0, it has 1 S at 2.04 Å, and one S atom has moved 1.0 Å away from it.", "No run was made at a positive charge, since the search stops where PBEsol shows no level of the defect's own for more holes, so such a state isn't ruled out. That near the conduction-band bottom, and at so high a charge, (0/−2) may not lie in the gap at all, given the error of the correction for the cell's size."]}, "run_times": {"this_property": ["Our DFT code, r²SCAN single point (28 atoms, 20 k-points): 49 s on 4 vCPUs (Intel Xeon Platinum 8259CL).", "Our DFT code, HSE06 single point with band energies (28 atoms, 24 k-points, bands at 2 k-points): 4.1 min on 32 vCPUs (AMD EPYC).", "Our DFT code, r²SCAN single point with band energies (28 atoms, 48 k-points, bands at 4 k-points): 11 s on 16 vCPUs (AMD EPYC).", "Our DFT code, r²SCAN DFPT Γ-point phonons, permittivity and Born charges with their ground state (28 atoms, 24 k-points, further k-points of its own for the field's response): 2.6 min on 16 vCPUs (AMD EPYC).", "pydefect, finite-size charge corrections, 18 runs: 2 to 6 s each on 4 vCPUs (AMD EPYC), summing to 61 s.", "Its runs, timed or not, include those on the perfect crystal, and the semilocal search for the defect's structures."]}}